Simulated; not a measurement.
{"material": "amorphous Ti₀.₆Al₀.₄O₁.₈ on GaN", "family": "amorphous insulators on GaN and silicon carbide", "design": {"channel": "GaN", "host": "Ti", "guest": "Al", "share": 0.4, "nitrogen": 0}, "what": "one periodic stack of amorphous Ti₀.₆Al₀.₄O₁.₈ and GaN(0001), with two interfaces", "formula": "Al16Ga120Ti24H18N120O81", "method": "Quenched from the melt with the learned potential PET-MAD, and partly relaxed in r²SCAN with the channel's inner planes held. The barriers use this stack's line-up, HSE06 edges for the channel, and dielectric-dependent PBE0 edges for the vibrating glass. The channel is two mirrored halves, whose backs are capped with hydrogen and face each other across a gap.", "check_against_measurements": {"summary": "Barriers for holes were compared with 18 photoemission values from three groups, mostly of simple oxides on GaN. A change of insulator within one group's values was 0.63 eV off, against 1.03 eV for predicting no change, but among the metal oxides alone it was hardly better than predicting no change. Barriers for electrons failed the same check (1.6 eV off, no better than no change), and oxynitrides, the interface's own dipole and the other properties are unchecked.", "properties": {"barrier for holes": {"bar": "missed, with an error in a change of 0.63 eV, where 0.5 was allowed and predicting no change gives 1.03", "least_change_taken_as_resolved": "0.65 eV"}}, "failed": {"barrier for electrons": "an error in a change of 1.63 eV, against a bar of 0.50 and 1.60 for predicting no change"}}, "known_limit": "Against 12 measured cases on GaN and SiC, ten of this method's conduction edges were within about 0.8 eV, as often high as low. MgO's was about 3 eV too low, and that of an oxide of Al and Ti 1.5 eV too high. So a change in the barrier for electrons between insulators was no better than predicting none.", "caveats": ["By our own rule, a cell is partly crystallised if its cations' strongest Bragg peak is over half a perfect crystal's. Glassy ones have 0.15 to 0.4 of it, and some lie between.", "The hybrid's gaps of these glasses can miss those of real films by about 2 eV either way. Silica's is 9.9 eV against a measured 8.9 (Afanas'ev and Stesmans, 2000), and MgO's barriers on GaN are 2.3 eV for holes and 0.1 for electrons, against a measured 1.2 and 2.8 (Supardan and colleagues, 2019)."], "why_null": "On GaN, this method put the conduction edge about 3 eV too low for MgO, and 1.5 eV too high for an oxide of Al and Ti, so it gives no barrier for electrons for insulators like those.", "against_photoemission": "This very pair wasn't compared. In the check's Al₀.₆₄Ti₀.₃₆O₁.₆₈ on GaN, the insulator's conduction edge over the channel's valence edge is 1.55 eV above one group's measured value, and the barrier for holes is 0.66 eV above one group's measured value. This design may miss by another amount.", "quench_ps": 14.1, "partly_crystallised": false, "strongest_bragg_peak_of_the_cations": 0.23, "barriers_ev": {"electrons": null, "holes": 1.189}, "r2scan_gap_at_one_k_point_ev": 2.424, "largest_force_left_ev_angstrom": 0.096, "structure_from_learned_potential": {"lattice_angstrom": [[9.567, 5.524, 0.0], [-9.567, 5.524, 0.0], [0.0, 0.0, 45.473]], "sites_fractional": [["Ga", 0.001, 0.5, 0.6173], ["Ga", 0.1631, 0.8294, 0.615], ["Ga", 0.0026, 0.0038, 0.6209], ["Ga", 0.1637, 0.3333, 0.6156], ["Ga", 0.335, 0.6733, 0.6182], ["Ga", 0.3346, 0.1675, 0.6161], ["Ga", 0.4975, 0.4961, 0.6182], ["Ga", 0.6592, 0.8328, 0.6168], ["Ga", 0.5024, 0.0069, 0.6133], ["Ga", 0.665, 0.3346, 0.6149], ["Ga", 0.8276, 0.6662, 0.6185], ["Ga", 0.8336, 0.1731, 0.6147], ["N", 0.1669, 0.6664, 0.6022], ["N", 0.3299, 0.9992, 0.6023], ["N", 0.1666, 0.1655, 0.6032], ["N", 0.3331, 0.5036, 0.6047], ["N", 0.498, 0.8361, 0.6016], ["N", 0.4973, 0.333, 0.6017], ["N", 0.6604, 0.6658, 0.6031], ["N", 0.8338, 0.0009, 0.6056], ["N", 0.6682, 0.1714, 0.6], ["N", 0.8343, 0.503, 0.6038], ["N", 0.9958, 0.8344, 0.6041], ["N", 0.0003, 0.3367, 0.6009], ["Ga", 0.1669, 0.6662, 0.5598], ["Ga", 0.3326, 1.0, 0.5594], ["Ga", 0.1661, 0.1657, 0.5603], ["Ga", 0.3338, 0.501, 0.5608], ["Ga", 0.4995, 0.8328, 0.5594], ["Ga", 0.4995, 0.3335, 0.5594], ["Ga", 0.6657, 0.666, 0.5603], ["Ga", 0.8341, 0.9998, 0.5609], ["Ga", 0.6672, 0.1676, 0.5584], ["Ga", 0.8342, 0.5009, 0.5604], ["Ga", 0.9986, 0.8336, 0.5607], ["Ga", 0.0002, 0.3345, 0.5591], ["N", 0.0, 0.5, 0.5458], ["N", 0.1667, 0.8333, 0.5458], ["N", 0.0, 0.0, 0.5458], ["N", 0.1667, 0.3333, 0.5458], ["N", 0.3333, 0.6667, 0.5458], ["N", 0.3333, 0.1667, 0.5458], ["N", 0.5, 0.5, 0.5458], ["N", 0.6667, 0.8333, 0.5458], ["N", 0.5, 0.0, 0.5458], ["N", 0.6667, 0.3333, 0.5458], ["N", 0.8333, 0.6667, 0.5458], ["N", 0.8333, 0.1667, 0.5458], ["Ga", 0.0, 0.5, 0.5028], ["Ga", 0.1667, 0.8333, 0.5028], ["Ga", 0.0, 0.0, 0.5028], ["Ga", 0.1667, 0.3333, 0.5028], ["Ga", 0.3333, 0.6667, 0.5028], ["Ga", 0.3333, 0.1667, 0.5028], ["Ga", 0.5, 0.5, 0.5028], ["Ga", 0.6667, 0.8333, 0.5028], ["Ga", 0.5, 0.0, 0.5028], ["Ga", 0.6667, 0.3333, 0.5028], ["Ga", 0.8333, 0.6667, 0.5028], ["Ga", 0.8333, 0.1667, 0.5028], ["N", 0.1667, 0.6667, 0.4887], ["N", 0.3333, 1.0, 0.4887], ["N", 0.1667, 0.1667, 0.4887], ["N", 0.3333, 0.5, 0.4887], ["N", 0.5, 0.8333, 0.4887], ["N", 0.5, 0.3333, 0.4887], ["N", 0.6667, 0.6667, 0.4887], ["N", 0.8333, 1.0, 0.4887], ["N", 0.6667, 0.1667, 0.4887], ["N", 0.8333, 0.5, 0.4887], ["N", 0.0, 0.8333, 0.4887], ["N", 1.0, 0.3333, 0.4887], ["Ga", 0.1667, 0.6667, 0.4457], ["Ga", 0.3333, 1.0, 0.4457], ["Ga", 0.1667, 0.1667, 0.4457], ["Ga", 0.3333, 0.5, 0.4457], ["Ga", 0.5, 0.8333, 0.4457], ["Ga", 0.5, 0.3333, 0.4457], ["Ga", 0.6667, 0.6667, 0.4457], ["Ga", 0.8333, 1.0, 0.4457], ["Ga", 0.6667, 0.1667, 0.4457], ["Ga", 0.8333, 0.5, 0.4457], ["Ga", 0.0, 0.8333, 0.4457], ["Ga", 1.0, 0.3333, 0.4457], ["N", 0.0, 0.5, 0.4316], ["N", 0.1667, 0.8333, 0.4316], ["N", 0.0, 0.0, 0.4316], ["N", 0.1667, 0.3333, 0.4316], ["N", 0.3333, 0.6667, 0.4316], ["N", 0.3333, 0.1667, 0.4316], ["N", 0.5, 0.5, 0.4316], ["N", 0.6667, 0.8333, 0.4316], ["N", 0.5, 0.0, 0.4316], ["N", 0.6667, 0.3333, 0.4316], ["N", 0.8333, 0.6667, 0.4316], ["N", 0.8333, 0.1667, 0.4316], ["Ga", 0.0, 0.5, 0.3886], ["Ga", 0.1667, 0.8333, 0.3886], ["Ga", 0.0, 0.0, 0.3886], ["Ga", 0.1667, 0.3333, 0.3886], ["Ga", 0.3333, 0.6667, 0.3886], ["Ga", 0.3333, 0.1667, 0.3886], ["Ga", 0.5, 0.5, 0.3886], ["Ga", 0.6667, 0.8333, 0.3886], ["Ga", 0.5, 0.0, 0.3886], ["Ga", 0.6667, 0.3333, 0.3886], ["Ga", 0.8333, 0.6667, 0.3886], ["Ga", 0.8333, 0.1667, 0.3886], ["N", 0.1667, 0.6667, 0.3745], ["N", 0.3333, 1.0, 0.3745], ["N", 0.1667, 0.1667, 0.3745], ["N", 0.3333, 0.5, 0.3745], ["N", 0.5, 0.8333, 0.3745], ["N", 0.5, 0.3333, 0.3745], ["N", 0.6667, 0.6667, 0.3745], ["N", 0.8333, 1.0, 0.3745], ["N", 0.6667, 0.1667, 0.3745], ["N", 0.8333, 0.5, 0.3745], ["N", 0.0, 0.8333, 0.3745], ["N", 1.0, 0.3333, 0.3745], ["H", 0.3333, 1.0, 0.352], ["H", 0.1667, 0.1667, 0.352], ["H", 0.3333, 0.5, 0.352], ["H", 0.5, 0.8333, 0.352], ["H", 0.6667, 0.6667, 0.352], ["H", 0.6667, 0.1667, 0.352], ["H", 0.8333, 0.5, 0.352], ["H", 0.0, 0.8333, 0.352], ["H", 1.0, 0.3333, 0.352], ["Ga", 0.0025, 0.5043, 0.9999], ["Ga", 0.172, 0.8367, 0.9999], ["Ga", 0.0038, 0.0091, 0.9996], ["Ga", 0.1709, 0.3397, 0.0011], ["Ga", 0.3362, 0.6687, 0.0029], ["Ga", 0.3344, 0.1714, 0.9994], ["Ga", 0.5026, 0.505, 0.0008], ["Ga", 0.6709, 0.8349, 0.9985], ["Ga", 0.5058, 0.0086, 0.0009], ["Ga", 0.6676, 0.3371, 0.0018], ["Ga", 0.8322, 0.6678, 0.9999], ["Ga", 0.8319, 0.1703, 0.9999], ["N", 0.168, 0.6692, 0.0149], ["N", 0.3365, 0.0063, 0.014], ["N", 0.1693, 0.1709, 0.0147], ["N", 0.3362, 0.5036, 0.0157], ["N", 0.5059, 0.8393, 0.0139], ["N", 0.4999, 0.3369, 0.0145], ["N", 0.668, 0.6708, 0.0149], ["N", 0.8348, 0.0038, 0.0137], ["N", 0.6696, 0.1714, 0.0154], ["N", 0.8358, 0.5033, 0.0143], ["N", 0.0032, 0.8384, 0.0119], ["N", 0.0004, 0.3354, 0.0135], ["Ga", 0.1665, 0.6668, 0.0574], ["Ga", 0.3339, 0.0012, 0.0569], ["Ga", 0.1672, 0.167, 0.0571], ["Ga", 0.334, 0.5001, 0.0579], ["Ga", 0.5019, 0.8346, 0.0569], ["Ga", 0.4995, 0.3335, 0.0572], ["Ga", 0.6667, 0.6674, 0.0572], ["Ga", 0.8333, 0.0002, 0.0566], ["Ga", 0.6672, 0.1671, 0.0577], ["Ga", 0.8338, 0.5005, 0.0571], ["Ga", 0.0005, 0.8342, 0.0562], ["Ga", 0.9998, 0.3334, 0.0567], ["N", 0.0, 0.5, 0.0712], ["N", 0.1667, 0.8333, 0.0712], ["N", 0.0, 0.0, 0.0712], ["N", 0.1667, 0.3333, 0.0712], ["N", 0.3333, 0.6667, 0.0712], ["N", 0.3333, 0.1667, 0.0712], ["N", 0.5, 0.5, 0.0712], ["N", 0.6667, 0.8333, 0.0712], ["N", 0.5, 0.0, 0.0712], ["N", 0.6667, 0.3333, 0.0712], ["N", 0.8333, 0.6667, 0.0712], ["N", 0.8333, 0.1667, 0.0712], ["Ga", 0.0, 0.5, 0.1142], ["Ga", 0.1667, 0.8333, 0.1142], ["Ga", 0.0, 0.0, 0.1142], ["Ga", 0.1667, 0.3333, 0.1142], ["Ga", 0.3333, 0.6667, 0.1142], ["Ga", 0.3333, 0.1667, 0.1142], ["Ga", 0.5, 0.5, 0.1142], ["Ga", 0.6667, 0.8333, 0.1142], ["Ga", 0.5, 0.0, 0.1142], ["Ga", 0.6667, 0.3333, 0.1142], ["Ga", 0.8333, 0.6667, 0.1142], ["Ga", 0.8333, 0.1667, 0.1142], ["N", 0.1667, 0.6667, 0.1283], ["N", 0.3333, 1.0, 0.1283], ["N", 0.1667, 0.1667, 0.1283], ["N", 0.3333, 0.5, 0.1283], ["N", 0.5, 0.8333, 0.1283], ["N", 0.5, 0.3333, 0.1283], ["N", 0.6667, 0.6667, 0.1283], ["N", 0.8333, 1.0, 0.1283], ["N", 0.6667, 0.1667, 0.1283], ["N", 0.8333, 0.5, 0.1283], ["N", 0.0, 0.8333, 0.1283], ["N", 1.0, 0.3333, 0.1283], ["Ga", 0.1667, 0.6667, 0.1713], ["Ga", 0.3333, 1.0, 0.1713], ["Ga", 0.1667, 0.1667, 0.1713], ["Ga", 0.3333, 0.5, 0.1713], ["Ga", 0.5, 0.8333, 0.1713], ["Ga", 0.5, 0.3333, 0.1713], ["Ga", 0.6667, 0.6667, 0.1713], ["Ga", 0.8333, 1.0, 0.1713], ["Ga", 0.6667, 0.1667, 0.1713], ["Ga", 0.8333, 0.5, 0.1713], ["Ga", 0.0, 0.8333, 0.1713], ["Ga", 1.0, 0.3333, 0.1713], ["N", 0.0, 0.5, 0.1854], ["N", 0.1667, 0.8333, 0.1854], ["N", 0.0, 0.0, 0.1854], ["N", 0.1667, 0.3333, 0.1854], ["N", 0.3333, 0.6667, 0.1854], ["N", 0.3333, 0.1667, 0.1854], ["N", 0.5, 0.5, 0.1854], ["N", 0.6667, 0.8333, 0.1854], ["N", 0.5, 0.0, 0.1854], ["N", 0.6667, 0.3333, 0.1854], ["N", 0.8333, 0.6667, 0.1854], ["N", 0.8333, 0.1667, 0.1854], ["Ga", 0.0, 0.5, 0.2285], ["Ga", 0.1667, 0.8333, 0.2285], ["Ga", 0.0, 0.0, 0.2285], ["Ga", 0.1667, 0.3333, 0.2285], ["Ga", 0.3333, 0.6667, 0.2285], ["Ga", 0.3333, 0.1667, 0.2285], ["Ga", 0.5, 0.5, 0.2285], ["Ga", 0.6667, 0.8333, 0.2285], ["Ga", 0.5, 0.0, 0.2285], ["Ga", 0.6667, 0.3333, 0.2285], ["Ga", 0.8333, 0.6667, 0.2285], ["Ga", 0.8333, 0.1667, 0.2285], ["N", 0.1667, 0.6667, 0.2425], ["N", 0.3333, 1.0, 0.2425], ["N", 0.1667, 0.1667, 0.2425], ["N", 0.3333, 0.5, 0.2425], ["N", 0.5, 0.8333, 0.2425], ["N", 0.5, 0.3333, 0.2425], ["N", 0.6667, 0.6667, 0.2425], ["N", 0.8333, 1.0, 0.2425], ["N", 0.6667, 0.1667, 0.2425], ["N", 0.8333, 0.5, 0.2425], ["N", 0.0, 0.8333, 0.2425], ["N", 1.0, 0.3333, 0.2425], ["H", 0.3333, 1.0, 0.265], ["H", 0.1667, 0.1667, 0.265], ["H", 0.3333, 0.5, 0.265], ["H", 0.5, 0.8333, 0.265], ["H", 0.6667, 0.6667, 0.265], ["H", 0.6667, 0.1667, 0.265], ["H", 0.8333, 0.5, 0.265], ["H", 0.0, 0.8333, 0.265], ["H", 1.0, 0.3333, 0.265], ["O", 0.3397, 0.7223, 0.6582], ["O", 0.1645, 0.8116, 0.7642], ["O", 0.5388, 0.2254, 0.9137], ["O", 0.7818, 0.6546, 0.6573], ["O", 0.7961, 0.1446, 0.9591], ["O", 0.0931, 0.333, 0.8667], ["Al", 0.1865, 0.9833, 0.6706], ["O", 0.6391, 0.0472, 0.805], ["O", 0.1186, 0.1821, 0.905], ["O", 0.797, 0.646, 0.9608], ["Al", 0.1764, 0.2042, 0.9427], ["O", 0.3373, 0.8063, 0.907], ["Ti", 0.6228, 0.4819, 0.7743], ["O", 0.8005, 0.5123, 0.7481], ["O", 0.2291, 0.1299, 0.7641], ["Al", 0.9155, 0.6873, 0.8845], ["Al", 0.4991, 0.8795, 0.6744], ["O", 0.6557, 0.0139, 0.6963], ["Al", 0.3432, 0.5162, 0.9402], ["Ti", 0.7324, 0.3303, 0.7334], ["Ti", 0.4242, 0.1422, 0.8477], ["O", 0.3333, 0.1431, 0.6581], ["O", 0.9881, 0.0511, 0.8512], ["O", 0.7185, 0.1538, 0.7488], ["O", 0.8206, 0.7431, 0.9059], ["O", 0.9327, 0.0061, 0.7423], ["O", 0.9309, 0.5821, 0.8066], ["O", 0.2343, 0.664, 0.8609], ["O", 0.8324, 0.2252, 0.6533], ["Ti", 0.7774, 0.046, 0.7259], ["O", 0.3205, 0.1888, 0.9584], ["O", 0.0112, 0.0659, 0.9598], ["O", 0.6078, 0.806, 0.6569], ["O", 0.6259, 0.0562, 0.9075], ["O", 0.5117, 0.0066, 0.9595], ["O", 0.1537, 0.6864, 0.7125], ["Ti", 0.8126, 0.0818, 0.816], ["Al", 0.8374, 0.0153, 0.9455], ["Al", 0.7987, 0.5619, 0.8316], ["O", 0.5874, 0.2711, 0.7074], ["O", 0.6418, 0.4817, 0.8129], ["O", 0.9198, 0.769, 0.7687], ["Al", 0.6694, 0.1824, 0.9379], ["O", 0.2185, 0.838, 0.9608], ["Ti", 0.1964, 0.5436, 0.734], ["O", 0.3746, 0.6619, 0.7429], ["O", 0.9568, 0.1514, 0.701], ["O", 0.8066, 0.5102, 0.8681], ["Ti", 0.009, 0.3189, 0.6796], ["Ti", 0.5623, 0.1106, 0.7769], ["O", 0.3299, 0.2301, 0.8605], ["Al", 0.1945, 0.4983, 0.8476], ["Ti", 0.8221, 0.8569, 0.7672], ["Ti", 0.3641, 0.8364, 0.9461], ["O", 0.135, 0.9463, 0.8136], ["O", 0.1618, 0.4599, 0.6995], ["Al", 0.0772, 0.3833, 0.7834], ["O", 0.161, 0.823, 0.6565], ["Al", 0.1698, 0.6738, 0.6732], ["O", 0.7148, 0.8443, 0.9581], ["O", 0.3767, 0.9738, 0.8637], ["Al", 0.2889, 0.2965, 0.7472], ["Ti", 0.2541, 0.0053, 0.7822], ["O", 0.8508, 0.0327, 0.9079], ["Al", 0.9916, 0.0046, 0.7028], ["Ti", 0.503, 0.332, 0.9377], ["Ti", 0.9556, 0.1433, 0.8797], ["Ti", 0.4086, 0.6894, 0.8851], ["Ti", 0.0204, 0.4914, 0.9222], ["O", 0.9312, 0.2296, 0.796], ["O", 0.0845, 0.8444, 0.8712], ["O", 0.6289, 0.3057, 0.6547], ["O", 0.6163, 0.2908, 0.7697], ["O", 0.0063, 0.5113, 0.9599], ["O", 0.6673, 0.8802, 0.746], ["O", 0.7877, 0.1157, 0.8563], ["O", 0.0425, 0.0033, 0.6615], ["O", 0.3522, 0.5143, 0.8648], ["O", 0.3553, 0.368, 0.9175], ["Al", 0.5457, 0.6943, 0.7415], ["O", 0.5001, 0.5083, 0.9601], ["O", 0.0399, 0.5159, 0.657], ["O", 0.1098, 0.2922, 0.6536], ["O", 0.5682, 0.6272, 0.7085], ["O", 0.8343, 0.934, 0.8032], ["O", 0.6521, 0.6668, 0.767], ["O", 0.0454, 0.5028, 0.7606], ["O", 0.179, 0.4796, 0.8113], ["O", 0.4882, 0.6527, 0.9159], ["O", 0.4194, 0.1065, 0.8069], ["O", 0.8371, 0.3132, 0.7034], ["Ti", 0.6892, 0.7183, 0.6796], ["O", 0.6324, 0.2984, 0.9625], ["Ti", 0.979, 0.6391, 0.7703], ["Ti", 0.4548, 0.3075, 0.6815], ["O", 0.5421, 0.8415, 0.8665], ["O", 0.1935, 0.5063, 0.9169], ["O", 0.4778, 0.4478, 0.6579], ["O", 0.4483, 0.4083, 0.7643], ["O", 0.3553, 0.6732, 0.9621], ["Ti", 0.5952, 0.0284, 0.871], ["Al", 0.6933, 0.3658, 0.8919], ["Al", 0.2136, 0.7936, 0.8791], ["O", 0.3374, 0.2891, 0.7099], ["O", 0.8202, 0.8666, 0.698], ["O", 0.8536, 0.7328, 0.8443], ["O", 0.4012, 0.006, 0.7551], ["O", 0.8185, 0.3396, 0.9137], ["O", 0.1494, 0.962, 0.7086], ["Ti", 0.6919, 0.6622, 0.9336], ["O", 0.0409, 0.6471, 0.9021], ["O", 0.2023, 0.3591, 0.9612], ["Ti", 0.6789, 0.1959, 0.6757], ["O", 0.6398, 0.4783, 0.9144], ["Ti", 0.2541, 0.8777, 0.7255], ["Ti", 0.0074, 0.9029, 0.8411], ["Ti", 0.2666, 0.328, 0.8816], ["O", 0.3839, 0.9049, 0.6998], ["O", 0.5388, 0.0292, 0.6527], ["O", 0.6043, 0.2271, 0.8605], ["O", 0.1787, 0.3695, 0.7539]]}, "structure_after_r2scan": {"lattice_angstrom": [[9.567, 5.524, 0.0], [-9.567, 5.524, 0.0], [0.0, 0.0, 45.473]], "sites_fractional": [["Ga", 0.001, 0.4976, 0.6174], ["Ga", 0.1629, 0.8269, 0.6148], ["Ga", 0.0033, 0.0017, 0.6208], ["Ga", 0.1632, 0.3304, 0.6155], ["Ga", 0.3351, 0.6711, 0.618], ["Ga", 0.3346, 0.1653, 0.6161], ["Ga", 0.497, 0.4934, 0.6183], ["Ga", 0.6591, 0.8302, 0.6169], ["Ga", 0.5024, 0.0047, 0.6134], ["Ga", 0.6647, 0.3321, 0.6153], ["Ga", 0.8284, 0.6651, 0.6185], ["Ga", 0.8334, 0.1705, 0.6146], ["N", 0.1669, 0.6641, 0.6021], ["N", 0.3302, 0.9972, 0.6022], ["N", 0.1669, 0.1634, 0.603], ["N", 0.333, 0.5013, 0.6047], ["N", 0.4983, 0.8342, 0.6016], ["N", 0.4975, 0.3308, 0.6018], ["N", 0.6605, 0.6635, 0.6032], ["N", 0.8339, 0.9985, 0.6056], ["N", 0.6683, 0.1696, 0.6002], ["N", 0.834, 0.5009, 0.604], ["N", 0.9964, 0.8327, 0.6039], ["N", 0.9999, 0.3345, 0.6009], ["Ga", 0.1669, 0.6659, 0.5597], ["Ga", 0.3327, 0.9998, 0.5594], ["Ga", 0.1662, 0.1655, 0.5602], ["Ga", 0.3338, 0.5007, 0.5608], ["Ga", 0.4996, 0.8328, 0.5594], ["Ga", 0.4995, 0.3332, 0.5595], ["Ga", 0.6657, 0.6658, 0.5604], ["Ga", 0.8341, 0.9994, 0.5609], ["Ga", 0.6672, 0.1676, 0.5585], ["Ga", 0.8341, 0.5007, 0.5606], ["Ga", 0.9987, 0.8334, 0.5607], ["Ga", 0.0002, 0.3343, 0.5591], ["N", 0.0, 0.5, 0.5458], ["N", 0.1667, 0.8333, 0.5458], ["N", 0.0, 0.0, 0.5458], ["N", 0.1667, 0.3333, 0.5458], ["N", 0.3333, 0.6667, 0.5458], ["N", 0.3333, 0.1667, 0.5458], ["N", 0.5, 0.5, 0.5458], ["N", 0.6667, 0.8333, 0.5458], ["N", 0.5, 0.0, 0.5458], ["N", 0.6667, 0.3333, 0.5458], ["N", 0.8333, 0.6667, 0.5458], ["N", 0.8333, 0.1667, 0.5458], ["Ga", 0.0, 0.5, 0.5028], ["Ga", 0.1667, 0.8333, 0.5028], ["Ga", 0.0, 0.0, 0.5028], ["Ga", 0.1667, 0.3333, 0.5028], ["Ga", 0.3333, 0.6667, 0.5028], ["Ga", 0.3333, 0.1667, 0.5028], ["Ga", 0.5, 0.5, 0.5028], ["Ga", 0.6667, 0.8333, 0.5028], ["Ga", 0.5, 0.0, 0.5028], ["Ga", 0.6667, 0.3333, 0.5028], ["Ga", 0.8333, 0.6667, 0.5028], ["Ga", 0.8333, 0.1667, 0.5028], ["N", 0.1667, 0.6667, 0.4887], ["N", 0.3333, 1.0, 0.4887], ["N", 0.1667, 0.1667, 0.4887], ["N", 0.3333, 0.5, 0.4887], ["N", 0.5, 0.8333, 0.4887], ["N", 0.5, 0.3333, 0.4887], ["N", 0.6667, 0.6667, 0.4887], ["N", 0.8333, 1.0, 0.4887], ["N", 0.6667, 0.1667, 0.4887], ["N", 0.8333, 0.5, 0.4887], ["N", 0.0, 0.8333, 0.4887], ["N", 1.0, 0.3333, 0.4887], ["Ga", 0.1667, 0.6667, 0.4457], ["Ga", 0.3333, 1.0, 0.4457], ["Ga", 0.1667, 0.1667, 0.4457], ["Ga", 0.3333, 0.5, 0.4457], ["Ga", 0.5, 0.8333, 0.4457], ["Ga", 0.5, 0.3333, 0.4457], ["Ga", 0.6667, 0.6667, 0.4457], ["Ga", 0.8333, 1.0, 0.4457], ["Ga", 0.6667, 0.1667, 0.4457], ["Ga", 0.8333, 0.5, 0.4457], ["Ga", 0.0, 0.8333, 0.4457], ["Ga", 1.0, 0.3333, 0.4457], ["N", 0.0, 0.5, 0.4316], ["N", 0.1667, 0.8333, 0.4316], ["N", 0.0, 0.0, 0.4316], ["N", 0.1667, 0.3333, 0.4316], ["N", 0.3333, 0.6667, 0.4316], ["N", 0.3333, 0.1667, 0.4316], ["N", 0.5, 0.5, 0.4316], ["N", 0.6667, 0.8333, 0.4316], ["N", 0.5, 0.0, 0.4316], ["N", 0.6667, 0.3333, 0.4316], ["N", 0.8333, 0.6667, 0.4316], ["N", 0.8333, 0.1667, 0.4316], ["Ga", 0.0, 0.5, 0.3886], ["Ga", 0.1667, 0.8333, 0.3886], ["Ga", 0.0, 0.0, 0.3886], ["Ga", 0.1667, 0.3333, 0.3886], ["Ga", 0.3333, 0.6667, 0.3886], ["Ga", 0.3333, 0.1667, 0.3886], ["Ga", 0.5, 0.5, 0.3886], ["Ga", 0.6667, 0.8333, 0.3886], ["Ga", 0.5, 0.0, 0.3886], ["Ga", 0.6667, 0.3333, 0.3886], ["Ga", 0.8333, 0.6667, 0.3886], ["Ga", 0.8333, 0.1667, 0.3886], ["N", 0.1667, 0.6667, 0.3745], ["N", 0.3333, 1.0, 0.3745], ["N", 0.1667, 0.1667, 0.3745], ["N", 0.3333, 0.5, 0.3745], ["N", 0.5, 0.8333, 0.3745], ["N", 0.5, 0.3333, 0.3745], ["N", 0.6667, 0.6667, 0.3745], ["N", 0.8333, 1.0, 0.3745], ["N", 0.6667, 0.1667, 0.3745], ["N", 0.8333, 0.5, 0.3745], ["N", 0.0, 0.8333, 0.3745], ["N", 1.0, 0.3333, 0.3745], ["H", 0.3333, 1.0, 0.352], ["H", 0.1667, 0.1667, 0.352], ["H", 0.3333, 0.5, 0.352], ["H", 0.5, 0.8333, 0.352], ["H", 0.6667, 0.6667, 0.352], ["H", 0.6667, 0.1667, 0.352], ["H", 0.8333, 0.5, 0.352], ["H", 0.0, 0.8333, 0.352], ["H", 1.0, 0.3333, 0.352], ["Ga", 0.0009, 0.5002, 0.0013], ["Ga", 0.1718, 0.8337, 0.9997], ["Ga", 0.0035, 0.0064, 0.9999], ["Ga", 0.1702, 0.3364, 0.0012], ["Ga", 0.335, 0.6655, 0.0026], ["Ga", 0.334, 0.1687, 0.9995], ["Ga", 0.502, 0.5025, 0.0007], ["Ga", 0.6704, 0.8321, 0.9987], ["Ga", 0.5046, 0.0049, 0.0006], ["Ga", 0.6666, 0.3333, 0.0013], ["Ga", 0.8315, 0.6649, 0.0001], ["Ga", 0.831, 0.1668, 0.9999], ["N", 0.1676, 0.6667, 0.015], ["N", 0.336, 0.0033, 0.0138], ["N", 0.1691, 0.1683, 0.0148], ["N", 0.3358, 0.5012, 0.0156], ["N", 0.5047, 0.8361, 0.0137], ["N", 0.4998, 0.3346, 0.0143], ["N", 0.6675, 0.6683, 0.0149], ["N", 0.8343, 0.0009, 0.0139], ["N", 0.6686, 0.1681, 0.0152], ["N", 0.8339, 0.5, 0.0145], ["N", 0.0031, 0.8357, 0.0119], ["N", 0.9998, 0.3313, 0.0139], ["Ga", 0.1666, 0.6667, 0.0575], ["Ga", 0.3339, 0.0009, 0.0568], ["Ga", 0.1672, 0.1668, 0.0572], ["Ga", 0.3339, 0.4999, 0.0578], ["Ga", 0.5017, 0.8342, 0.0568], ["Ga", 0.4996, 0.3334, 0.057], ["Ga", 0.6665, 0.6672, 0.0572], ["Ga", 0.8331, 0.9999, 0.0567], ["Ga", 0.6671, 0.1668, 0.0575], ["Ga", 0.8331, 0.5, 0.0572], ["Ga", 0.0005, 0.8338, 0.0562], ["Ga", 0.9997, 0.3325, 0.0569], ["N", 0.0, 0.5, 0.0712], ["N", 0.1667, 0.8333, 0.0712], ["N", 0.0, 0.0, 0.0712], ["N", 0.1667, 0.3333, 0.0712], ["N", 0.3333, 0.6667, 0.0712], ["N", 0.3333, 0.1667, 0.0712], ["N", 0.5, 0.5, 0.0712], ["N", 0.6667, 0.8333, 0.0712], ["N", 0.5, 0.0, 0.0712], ["N", 0.6667, 0.3333, 0.0712], ["N", 0.8333, 0.6667, 0.0712], ["N", 0.8333, 0.1667, 0.0712], ["Ga", 0.0, 0.5, 0.1142], ["Ga", 0.1667, 0.8333, 0.1142], ["Ga", 0.0, 0.0, 0.1142], ["Ga", 0.1667, 0.3333, 0.1142], ["Ga", 0.3333, 0.6667, 0.1142], ["Ga", 0.3333, 0.1667, 0.1142], ["Ga", 0.5, 0.5, 0.1142], ["Ga", 0.6667, 0.8333, 0.1142], ["Ga", 0.5, 0.0, 0.1142], ["Ga", 0.6667, 0.3333, 0.1142], ["Ga", 0.8333, 0.6667, 0.1142], ["Ga", 0.8333, 0.1667, 0.1142], ["N", 0.1667, 0.6667, 0.1283], ["N", 0.3333, 1.0, 0.1283], ["N", 0.1667, 0.1667, 0.1283], ["N", 0.3333, 0.5, 0.1283], ["N", 0.5, 0.8333, 0.1283], ["N", 0.5, 0.3333, 0.1283], ["N", 0.6667, 0.6667, 0.1283], ["N", 0.8333, 1.0, 0.1283], ["N", 0.6667, 0.1667, 0.1283], ["N", 0.8333, 0.5, 0.1283], ["N", 0.0, 0.8333, 0.1283], ["N", 1.0, 0.3333, 0.1283], ["Ga", 0.1667, 0.6667, 0.1713], ["Ga", 0.3333, 1.0, 0.1713], ["Ga", 0.1667, 0.1667, 0.1713], ["Ga", 0.3333, 0.5, 0.1713], ["Ga", 0.5, 0.8333, 0.1713], ["Ga", 0.5, 0.3333, 0.1713], ["Ga", 0.6667, 0.6667, 0.1713], ["Ga", 0.8333, 1.0, 0.1713], ["Ga", 0.6667, 0.1667, 0.1713], ["Ga", 0.8333, 0.5, 0.1713], ["Ga", 0.0, 0.8333, 0.1713], ["Ga", 1.0, 0.3333, 0.1713], ["N", 0.0, 0.5, 0.1854], ["N", 0.1667, 0.8333, 0.1854], ["N", 0.0, 0.0, 0.1854], ["N", 0.1667, 0.3333, 0.1854], ["N", 0.3333, 0.6667, 0.1854], ["N", 0.3333, 0.1667, 0.1854], ["N", 0.5, 0.5, 0.1854], ["N", 0.6667, 0.8333, 0.1854], ["N", 0.5, 0.0, 0.1854], ["N", 0.6667, 0.3333, 0.1854], ["N", 0.8333, 0.6667, 0.1854], ["N", 0.8333, 0.1667, 0.1854], ["Ga", 0.0, 0.5, 0.2285], ["Ga", 0.1667, 0.8333, 0.2285], ["Ga", 0.0, 0.0, 0.2285], ["Ga", 0.1667, 0.3333, 0.2285], ["Ga", 0.3333, 0.6667, 0.2285], ["Ga", 0.3333, 0.1667, 0.2285], ["Ga", 0.5, 0.5, 0.2285], ["Ga", 0.6667, 0.8333, 0.2285], ["Ga", 0.5, 0.0, 0.2285], ["Ga", 0.6667, 0.3333, 0.2285], ["Ga", 0.8333, 0.6667, 0.2285], ["Ga", 0.8333, 0.1667, 0.2285], ["N", 0.1667, 0.6667, 0.2425], ["N", 0.3333, 1.0, 0.2425], ["N", 0.1667, 0.1667, 0.2425], ["N", 0.3333, 0.5, 0.2425], ["N", 0.5, 0.8333, 0.2425], ["N", 0.5, 0.3333, 0.2425], ["N", 0.6667, 0.6667, 0.2425], ["N", 0.8333, 1.0, 0.2425], ["N", 0.6667, 0.1667, 0.2425], ["N", 0.8333, 0.5, 0.2425], ["N", 0.0, 0.8333, 0.2425], ["N", 1.0, 0.3333, 0.2425], ["H", 0.3333, 1.0, 0.265], ["H", 0.1667, 0.1667, 0.265], ["H", 0.3333, 0.5, 0.265], ["H", 0.5, 0.8333, 0.265], ["H", 0.6667, 0.6667, 0.265], ["H", 0.6667, 0.1667, 0.265], ["H", 0.8333, 0.5, 0.265], ["H", 0.0, 0.8333, 0.265], ["H", 1.0, 0.3333, 0.265], ["O", 0.3399, 0.7176, 0.6581], ["O", 0.1633, 0.8045, 0.7634], ["O", 0.5355, 0.2174, 0.913], ["O", 0.7893, 0.6584, 0.6575], ["O", 0.7932, 0.1357, 0.9593], ["O", 0.0998, 0.3149, 0.8654], ["Al", 0.1878, 0.9789, 0.6704], ["O", 0.6351, 0.0415, 0.8049], ["O", 0.1233, 0.171, 0.9052], ["O", 0.7965, 0.6396, 0.9611], ["Al", 0.1759, 0.1961, 0.9429], ["O", 0.3304, 0.7943, 0.9061], ["Ti", 0.6253, 0.472, 0.7747], ["O", 0.8067, 0.5085, 0.7487], ["O", 0.2277, 0.1198, 0.764], ["Al", 0.9043, 0.675, 0.8851], ["Al", 0.4984, 0.8753, 0.6743], ["O", 0.6545, 0.0076, 0.6962], ["Al", 0.3393, 0.5074, 0.9399], ["Ti", 0.7398, 0.3263, 0.7334], ["Ti", 0.4471, 0.148, 0.8457], ["O", 0.3349, 0.1389, 0.6579], ["O", 0.002, 0.031, 0.8532], ["O", 0.7219, 0.1458, 0.748], ["O", 0.8159, 0.7373, 0.9064], ["O", 0.9322, 0.9904, 0.7422], ["O", 0.9348, 0.5663, 0.8076], ["O", 0.2245, 0.6387, 0.8622], ["O", 0.8333, 0.2177, 0.6535], ["Ti", 0.7784, 0.0329, 0.7253], ["O", 0.3193, 0.1811, 0.9586], ["O", 0.0101, 0.0595, 0.9599], ["O", 0.6061, 0.8008, 0.657], ["O", 0.6221, 0.0448, 0.9074], ["O", 0.5095, 0.9986, 0.9594], ["O", 0.1537, 0.6788, 0.7122], ["Ti", 0.8099, 0.0786, 0.8143], ["Al", 0.8366, 0.0082, 0.9454], ["Al", 0.8019, 0.5502, 0.8317], ["O", 0.5921, 0.2629, 0.7076], ["O", 0.6441, 0.4698, 0.8134], ["O", 0.92, 0.7597, 0.7741], ["Al", 0.6627, 0.1687, 0.9377], ["O", 0.2176, 0.8283, 0.9606], ["Ti", 0.1992, 0.5362, 0.7335], ["O", 0.3782, 0.6514, 0.7423], ["O", 0.959, 0.1456, 0.7017], ["O", 0.805, 0.5013, 0.8688], ["Ti", 0.0099, 0.3115, 0.6795], ["Ti", 0.5642, 0.1031, 0.7754], ["O", 0.3419, 0.223, 0.861], ["Al", 0.1981, 0.4804, 0.8471], ["Ti", 0.8219, 0.8471, 0.7683], ["Ti", 0.3629, 0.8284, 0.9454], ["O", 0.1532, 0.9352, 0.8153], ["O", 0.163, 0.4534, 0.6989], ["Al", 0.0829, 0.3773, 0.7829], ["O", 0.1615, 0.8183, 0.6562], ["Al", 0.1704, 0.6692, 0.673], ["O", 0.7129, 0.838, 0.9583], ["O", 0.4148, 0.9867, 0.8602], ["Al", 0.2916, 0.2874, 0.7473], ["Ti", 0.2596, 0.999, 0.782], ["O", 0.8533, 0.0281, 0.908], ["Al", 0.9927, 0.9975, 0.7026], ["Ti", 0.5012, 0.3235, 0.9372], ["Ti", 0.9615, 0.1277, 0.8791], ["Ti", 0.4111, 0.6823, 0.8836], ["Ti", 0.0072, 0.4662, 0.9243], ["O", 0.933, 0.2271, 0.795], ["O", 0.0872, 0.8238, 0.8737], ["O", 0.6302, 0.3011, 0.655], ["O", 0.6242, 0.2862, 0.769], ["O", 0.9971, 0.4913, 0.9616], ["O", 0.6674, 0.8699, 0.7463], ["O", 0.798, 0.1046, 0.8551], ["O", 0.0431, 0.9979, 0.6613], ["O", 0.3561, 0.5033, 0.865], ["O", 0.3563, 0.3622, 0.9177], ["Al", 0.5492, 0.6842, 0.7415], ["O", 0.4994, 0.5052, 0.96], ["O", 0.0406, 0.5109, 0.657], ["O", 0.1102, 0.285, 0.6533], ["O", 0.576, 0.6182, 0.7088], ["O", 0.8293, 0.9299, 0.8031], ["O", 0.6546, 0.6565, 0.7671], ["O", 0.0523, 0.4986, 0.7609], ["O", 0.19, 0.4692, 0.8106], ["O", 0.4814, 0.6453, 0.9159], ["O", 0.4288, 0.1082, 0.8047], ["O", 0.842, 0.3096, 0.7029], ["Ti", 0.6902, 0.7153, 0.6793], ["O", 0.6281, 0.2879, 0.9623], ["Ti", 0.9799, 0.6308, 0.7714], ["Ti", 0.4595, 0.3032, 0.6812], ["O", 0.5462, 0.8314, 0.8658], ["O", 0.1799, 0.4872, 0.918], ["O", 0.481, 0.4439, 0.6579], ["O", 0.4498, 0.3965, 0.765], ["O", 0.3511, 0.6654, 0.9618], ["Ti", 0.6017, 0.0216, 0.8702], ["Al", 0.693, 0.356, 0.8919], ["Al", 0.178, 0.7365, 0.8845], ["O", 0.3436, 0.282, 0.7102], ["O", 0.8164, 0.8697, 0.6971], ["O", 0.8606, 0.7222, 0.8449], ["O", 0.4012, 0.9961, 0.7543], ["O", 0.8117, 0.3242, 0.9145], ["O", 0.146, 0.9546, 0.7082], ["Ti", 0.6888, 0.6543, 0.9343], ["O", 0.0213, 0.6225, 0.9048], ["O", 0.2032, 0.3512, 0.9615], ["Ti", 0.6801, 0.19, 0.676], ["O", 0.6408, 0.471, 0.915], ["Ti", 0.251, 0.8696, 0.7252], ["Ti", 0.023, 0.8875, 0.8424], ["Ti", 0.2717, 0.315, 0.8812], ["O", 0.3813, 0.8998, 0.6991], ["O", 0.5391, 0.0254, 0.6527], ["O", 0.6253, 0.2323, 0.8597], ["O", 0.1812, 0.3609, 0.7532]]}, "definitions": "The barrier for holes is the channel's valence edge less the insulator's, and that for electrons is the insulator's conduction edge less the channel's. By our own rule, the glass's valence edge passes over one filled level for every 20 anions, which in oxides usually puts it 0.2 to 0.7 eV under the highest, and with nitrogen can put it further. Its conduction edge passes over up to as many empty levels that are spread over fewer than ten atoms.", "run_times": ["r²SCAN and HSE06 on the channel's crystal (4 atoms): 11 s on 16 vCPUs (Intel Xeon).", "melt, quench and vibrations of the glass with PET-MAD, 6 runs (112 atoms): 2,667 to 2,996 s each on 4 vCPUs (AMD EPYC).", "r²SCAN relaxation of the glass in the DFT code, 6 runs (112 atoms): 187 to 575 s each on 16 vCPUs (AMD EPYC, Intel Xeon).", "levels of the glass in the DFT code, once with HSE06 and twice with dielectric-dependent PBE0, 6 runs (112 atoms): 313 to 1,207 s each on 16 vCPUs (AMD EPYC, Intel Xeon).", "melt and quench of the insulator on the channel with PET-MAD, 10 runs (289 atoms): 1,029 to 2,101 s each on 16 vCPUs (AMD EPYC, Intel Xeon).", "r²SCAN relaxation of the stack in the DFT code, 10 runs (379 atoms): 300 to 1,077 s each on 16 vCPUs (AMD EPYC, Intel Xeon)."]}